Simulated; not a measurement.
{"formula": "AgAlO2", "space_group": "R-3m", "property": "large polarons", "method": {"name": "r²SCAN, by Fröhlich's model and Feynman's solution of it, from the band masses, the Born charges and the vibrations at Γ", "program": "dft", "known_error": "In our tests on six simple semiconductors and halides, the electrons' coupling lay within 20% of the value that follows from measurements in five (listed by Devreese, arXiv:cond-mat/0004497) and was half of it in CuCl (whose measured phonon we took from memory), and holes, edges of d or f bands and compounds of Pb, Bi or Po weren't tested."}, "notes": ["Masses are in electron masses, at the polar phonons' energy from each band edge, and α is the Fröhlich coupling. The model leaves out short-range forces, which can trap a carrier whatever its α.", "Here k is in the reciprocal vectors of the cell that is given.", "The remaining notes are on the crystal's structure and ground state.", "r²SCAN puts Cu's and Ag's filled d levels too high, so such a compound's gap is typically 0.8 to 1.5 eV too narrow, and can close."], "caution": "Some of these results are doubtful; see the notes after them.", "structure": {"cell": {"a": 2.88, "c": 18.39}, "sites": [["Ag", "3a", 0, 0, 0], ["Al", "3b", 0, 0, 0.5], ["O", "6c", 0, 0, 0.1148]], "relaxed_in": "r²SCAN", "starting_structure": "a calculated one from the Materials Cloud three-dimensional crystals database, as copied in the data set Massive Atomic Diversity"}, "values": {"electron_frohlich_coupling": 1.04, "electron_polaron_binding_meV": 69, "electron_polaron_mass_m_e": 0.64, "hole_frohlich_coupling": null, "hole_polaron_binding_meV": null, "hole_polaron_mass_m_e": null, "mean_longitudinal_polar_phonon_meV": 67}, "ground_state": {"method": "r²SCAN", "program": "dft", "energy_above_hull_meV_per_atom": 0, "magnetic_order": "none"}, "notes_on_the_results": {"notes": ["ε∞ is 5.31 and ε₀ is 10.0, and 1/ε∞ − 1/ε₀, as a mean over directions, is 0.0880. The longitudinal polar modes that screen most lie between 13 and 99 meV. One mean stands for them only roughly.", "Electrons, at Γ: the conductivity mass is 0.52, and α uses ⟨√m⟩² = 0.60. Summed over the polar modes, α is 1.04, and with a mean phonon of 66 meV the length √(ħ/2mω) is 9.9 Å. The polaron is bound by 69.0 meV, and its mass is 0.64. With the band's anisotropy, the coupling is taken to add to the polaron's mass as α = 1.17 would in a round band. By direction and band, the masses run from about 0.27 to 1.0 or more, so one mass stands for them only roughly.", "Holes, at a point near k = (0.09, 0.45, 1): the conductivity mass is 1.2, and α uses ⟨√m⟩² = 2.2. Summed over the polar modes, α is 2.00, and with a mean phonon of 66 meV the length √(ħ/2mω) is 5.1 Å. That is only a few atomic spacings, so the model's values are rough, and the carrier may well trap itself and hop. The polaron is bound by 135 meV, and its mass is 2.6. With the band's anisotropy, the coupling is taken to add to the polaron's mass as α = 3.69 would in a round band. By direction and band, the masses run from about 0.41 to 54 or more, so one mass stands for them only roughly. None of these numbers for the holes counts as a value, since in some directions their band turns back short of the energy at which its mass is fitted, which can make the conductivity mass several times too light."]}, "run_times": {"this_property": ["r²SCAN DFPT Γ-point phonons, permittivity and Born charges with their ground state (4 atoms, 256 k-points, 256-point k-mesh for the field's response in a reduced basis): 69 s on 4 vCPUs (AMD EPYC).", "r²SCAN single point with band energies, 3 runs (4 atoms, 256 k-points): from 2 s (bands at 56 k-points) to 2 s (bands at 1 k-point) on 4 vCPUs, summing to 6 s.", "Together these used 5.0 vCPU-minutes."]}}